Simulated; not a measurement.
{"formula": "Ca3Pt2", "space_group": "R-3", "property": "optical response and colour of a metal", "method": {"name": "r²SCAN", "program": "dft", "known_error": "In our tests on 21 metals, its reflectance near 633 nm missed the measured one by 4 percentage points in the median, but by 19 to 28 in copper, TiN and AuAl₂, and in an earlier test by 38 in VN."}, "notes": ["The spectrum is that of independent particles, without local fields or spin–orbit coupling. The free electrons' damping isn't calculated, but taken as 0.1 eV. The transitions between bands are smeared by 0.1 eV, and their lifetimes, which would smooth peaks and dips, are left out.", "A reflectance is a flat surface's at normal incidence, and the colour is that of its mirror reflection in daylight. They and ε are means over polarisations. The film is free-standing and has that mean ε, and the sunlight is AM1.5G. The sphere is far smaller than the wavelength, and a value for a range is a mean over photon energy.", "The lowest plasmon is taken as the first energy at which ε₁ rises through zero with an ε₂ under 2, or under 5 if that zero is sharp. The strongest peak of energy loss can lie far higher. Over 8 eV ε₁ often grazes zero, so the plasmon can be many eV wide, and another zero could have counted. Its energy hasn't been tested against measurement."], "values": {"unscreened_plasma_energy_of_free_electrons_eV": 2.52, "least_unscreened_plasma_energy_over_polarisations_eV": 2.3, "polarisation_of_plasmon_and_onset": "along c", "lowest_plasmon_eV": 10.34, "interband_onset_eV": null, "reflectance_percent": {"450 nm": 41, "550 nm": 44, "633 nm": 51, "650 nm": 51}, "permittivity_at_633_nm": {"ε1": -3.1, "ε2": 12}, "interband_ε2": {"0.5 eV": 53, "0.75 eV": 40, "1 eV": 28, "1.25 eV": 21, "1.5 eV": 17, "2 eV": 12, "3 eV": 8.2, "5 eV": 5.1}, "plasmonic_quality_−ε1/ε2_at_633_nm": 0.25, "colour_CIELAB": {"L*": 73, "a*": 4, "b*": 5, "C*": 6}, "sunlight_absorbed_by_an_opaque_piece_percent": 47, "daylight_through_a_10_nm_film_percent": 40, "width_of_hyperbolic_range_eV": 0.0, "absorption_of_a_small_sphere_in_water_um2_per_um3": {"400 to 700 nm": 25, "700 to 1350 nm": 7.7}, "mean_interband_ε2_from_800_to_2500_nm": 30}, "structure": {"cell": {"a": 8.779, "c": 16.853}, "sites": [["Ca", "3a", 0, 0, 0], ["Ca", "6c", 0, 0, 0.2002], ["Ca", "18f", 0.0083, 0.2622, 0.594], ["Pt", "18f", 0.0194, 0.6124, 0.5666]], "relaxed_in": "r²SCAN", "starting_structure": "a calculated one from the Materials Project"}, "ground_state": {"method": "r²SCAN", "program": "dft", "energy_above_hull_meV_per_atom": 0, "magnetic_order": "none"}, "notes_on_the_results": {"notes": ["The free electrons' plasma energy is 2.52 eV (2.3 across c and 2.9 along c). The plasmon is given for light polarised along c, where the crystal conducts best. That polarisation's ε₁ first rises through zero at 1.50 eV, but with an ε₂ of 17 that is too damped to count as a plasmon. The lowest zero that is sharp, or has little loss, is the plasmon at 10.34 eV.", "Up to 8 eV, the mean ε₂ of the transitions between bands has a local peak of 8.0 at 4.0 eV. For light polarised along c, the ε₂ of the transitions between bands is already over 1 at 0.3 eV, the lowest energy that is looked at, so no onset is given. A clear window, in which it stays under 1 just above the plasmon, is looked for only where the plasmon lies under 5 eV.", "At 633 nm, depending on the polarisation, it reflects 48% across c and 57% along c, a contrast of 9 points.", "The absorption of a small sphere of it in water has no strong, clear peak between 0.5 and 5 eV, but rises to 96 μm² per μm³ by 5 eV. The sphere's plasmon needs ε₁ near −3.5 and a small ε₂.", "From 2.36 eV to 3.07 eV, ε₁ is negative for one polarisation and positive for another, and that is the widest of several such stretches. But to count as hyperbolic it has to be larger in size than ε₂ in both, and no such range is 0.05 eV wide. Within that stretch it comes nearest at 2.60 eV, where ε is 0.80 + 8.4i across c and −1.4 + 11i along c."]}, "run_times": {"this_property": ["r²SCAN single point with independent-particle optics (15 atoms, 162 k-points, 279 bands, k·p interpolation between the k-points): 90 s on 16 vCPUs (AMD EPYC)."]}}